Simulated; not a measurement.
{"formula": "Ni3Cu4Au2", "space_group": "C2/m", "property": "magnetic ground state among collinear orders", "method": {"name": "r²SCAN", "program": "dft", "known_error": "On metals of V to Ni other than oxides and halides in our tests, it told rightly whether a magnet has a net moment or is an antiferromagnet in 82 of 96, made strong magnets' net moments 14% too large on average, and gave moments to 13 of 22 that have no magnetic order. Its competing phases and elements may have used any of our builds. Put on one zero, their energies agreed within 0.13 meV per atom in nine of ten, but about one magnetic run in fifty ended in another state."}, "notes": ["The moments are spins alone, and a site's is that within a sphere whose radius is about 0.4 of its atom's shortest bond.", "A label such as Ni1 counts that element's sites, in the structure's order.", "The values with spin–orbit coupling rest on a further run, with no atom moved and the spins started along c. All the others leave it out.", "Moments that are too large can reverse the polarisation's sign, as they do in iron.", "In our tests r²SCAN made most magnetic metals' net moments too large, a few by over half. A weak moment can be several times too large, and even a large one may not be real."], "caution": "Some of these results are doubtful; see the notes after them.", "structure": {"cell": {"a": 8.198, "b": 3.669, "c": 7.848, "beta": 108.24}, "sites": [["Ni", "2a", 0, 0, 0], ["Ni", "4i", 0.3399, 0, 0.4499], ["Cu", "4i", 0.0035, 0, 0.3421], ["Cu", "4i", 0.335, 0, 0.1112], ["Au", "4i", 0.331, 0, 0.7758]], "relaxed_in": "r²SCAN", "starting_structure": "a calculated one from the Alexandria database"}, "values": {"magnetic_order": "ferromagnetic", "kind_of_order_is_decided_in_this_method": false, "net_moment_μB_per_formula_unit": 0.66, "magnetisation_T": 0.068, "site_moments_μB": {"Ni1": -0.04, "Ni2": 0.39}, "spin_polarisation_at_fermi_level_percent": -38, "with_spin_orbit": {"sizes_of_spin_moments_μB": {"Ni": {"from": 0.04, "to": 0.38}}, "net_spin_moment_μB_per_formula_unit": 0.64}, "without_it_on_the_same_k_points": {"sizes_of_spin_moments_μB": {"Ni": {"from": 0.05, "to": 0.4}}, "net_spin_moment_μB_per_formula_unit": 0.66}, "list_of_orders": [{"order": "no moments", "energy_meV_per_magnetic_atom": -0.9}, {"order": "spins opposed in half of the Ni2–Ni2 pairs at 2.62 Å and half at 6.99 Å", "energy_meV_per_magnetic_atom": -0.1}, {"order": "parallel spins", "energy_meV_per_magnetic_atom": 0}, {"order": "spins opposed in none of the Ni2–Ni2 pairs at 2.62 Å and all at 6.99 Å", "energy_meV_per_magnetic_atom": 1.1}]}, "ground_state": {"method": "r²SCAN", "program": "dft", "energy_above_hull_meV_per_atom": 73}, "notes_on_the_results": {"notes": ["By their coarse meshes of k-points, the list's energies can be several meV off.", "The polarisation is averaged over about 0.1 eV, and is negative since it favours the minority spin.", "The magnetic order is undecided, since the lowest states are too close to rank with confidence. One of them has opposed spins and no net moment, and the values are for another. DFT often gives a metal weak moments that the real one lacks, so this one's may not be real.", "This is the lowest state found from 11 collinear starts. The list's distances and energies, per magnetic atom, are from rougher runs with fewer k-points, on the structure relaxed from parallel spins. With the two compared states relaxed and with the full k-points, the best other state (spins opposed in half of the pairs at 2.62 Å and half at 6.99 Å) lies 1.1 meV per magnetic atom higher. The atoms that count as magnetic here are 2/3 of the Ni."]}}